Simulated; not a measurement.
{"formula": "Sr3Sn2Si2", "space_group": "Immm", "property": "Mössbauer parameters", "of": {"nucleus": "119Sn"}, "method": {"name": "r²SCAN", "program": "dft", "known_error": "In our tests its isomer shifts missed 27 measured ones by 0.12 mm/s on average, and its splittings were typically a quarter off, and too large for tin(II)."}, "notes": ["The parameters are for atoms at rest. Velocities are for the γ ray of 23.87 keV. The splitting has the sign of eQVzz, for the excited level's tabulated quadrupole moment Q of −132 mb (Stone, IAEA, INDC(NDS)-0833, 2021).", "The isomer shift is against CaSnO₃ or SnO₂, from the density at the nucleus by a straight line that is fitted to the measured shifts of 27 sites. How well it ranks similar crystals hasn't been tested.", "Spin–orbit coupling is left out, which can move the gradients at and beside Sn. In our tests it moved some heavy elements' by next to nothing, and Bi's in Bi₂Se₃ by over half."], "structure": {"cell": {"a": 4.373, "b": 4.913, "c": 19.358}, "sites": [["Sr", "2a", 0, 0, 0], ["Sr", "4j", 0.5, 0, 0.1791], ["Sn", "4j", 0.5, 0, 0.3583], ["Si", "4i", 0, 0, 0.4383]], "relaxed_in": "r²SCAN", "starting_structure": "a calculated one from the Alexandria database"}, "values": {"sites": {"Sn": {"isomer_shift_mm_per_s": 1.95, "quadrupole_splitting_mm_per_s": 1.54, "Vzz_1e21_V_per_m2": -18.2, "asymmetry": 0.36, "Vzz_axis": "along b"}}}, "ground_state": {"method": "r²SCAN", "program": "dft", "energy_above_hull_meV_per_atom": 89, "magnetic_order": "none"}, "notes_on_the_results": {"notes": ["By Löwdin's projections, Sn's valence shell holds 1.30 s and 2.92 p electrons, of which the p orbital along the axis of Vzz holds 1.17 electrons, and the two across it 0.88 each on average. These counts move charge from anions to cations, so they compare only between sites with like neighbours, and to about 0.03 electron. In our tests such counts followed large changes of a gradient, but not always those of about 10%. In a few test crystals an s electron was worth about +3.6 mm/s of shift, and a p electron −0.4."]}, "run_times": {"this_property": ["r²SCAN single point with electric field gradients, 2 runs (7 atoms): 9 s (2,160 k-points) and 12 s (1,125 k-points) on 16 vCPUs.", "r²SCAN single point (7 atoms, 480 k-points): 37 s on 4 vCPUs (Intel Xeon).", "Together these used 8.1 vCPU-minutes."]}}